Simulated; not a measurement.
{"formula": "La2Zn", "space_group": "P4/mmm", "property": "Bader charges", "method": {"name": "r²SCAN, with Bader's analysis of the density", "program": "our DFT code", "known_error": "In our tests on over 100 crystals, our DFT code's and VASP's mean charges of an element differed by 0.01 e in the median, and by about 0.3 e at most, in perchlorates, where our DFT code's match a calculation with all the electrons."}, "notes": ["Sites are numbered by element in the order of the structure's list, and are given only where an element's atoms differ by 0.05 e or more.", "A Bader charge is not an oxidation state: in a salt it's usually smaller, and in an alloy it also counts how the atoms share the space.", "Our own script averages the atoms' charges, and gives any maximum of the density on a bond between two like atoms of a non-metal or metalloid to those atoms.", "The remaining notes are on the crystal's structure and ground state.", "r²SCAN can give a metal moments that are too large, or that the real one lacks, and can choose the wrong order."], "caution": "Some of these results are doubtful; see the notes after them.", "structure": {"cell": {"a": 3.801, "c": 12.651}, "sites": [["La", "1a", 0, 0, 0], ["La", "1d", 0.5, 0.5, 0.5], ["La", "2g", 0, 0, 0.2885], ["Zn", "2h", 0.5, 0.5, 0.148]], "relaxed_in": "r²SCAN", "starting_structure": "a calculated one from the Alexandria database"}, "values": {"mean_charges_e": null}, "ground_state": {"method": "r²SCAN", "program": "our DFT code", "energy_above_hull_meV_per_atom": 10, "magnetic_order": "antiferromagnetic"}, "notes_on_the_results": {"notes": ["A run for this analysis departs from the ground state's: a moment differs by 0.24 μB. So one of the two isn't converged, or they are in different states. For that reason its figures, which follow, don't count as the crystal's values.", "Bader charges, in e, as each element's mean: La +0.60 and Zn −1.20.", "Where an element's atoms differ, their charges by site are: La1 +1.13, La2 −0.03 and La3 +0.65.", "The atoms' regions have mean volumes, in Å³, of: La 31.6 and Zn 28.1.", "The remaining notes are on the crystal's structure and ground state.", "The crystal lies 10 meV per atom above another structure of this formula, one built by analogy with a form of La₂Mg, in space group I4/mmm."]}, "run_times": {"this_property": ["Our DFT code, r²SCAN single point with Bader charges, 2 runs (12 atoms, 242 k-points, spin-polarised): 58 to 66 s each on 16 vCPUs (AMD EPYC)."]}}